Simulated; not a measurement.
{"formula": "MoCoNi2", "space_group": "Cmcm", "property": "magnetocrystalline anisotropy and orbital moments", "method": {"name": "r²SCAN with spin–orbit coupling, in the projected form, by second variation, summed by tetrahedra", "program": "dft", "known_error": "On 20 ferromagnetic metals in our tests, given their measured structures and orders, it had the measured easy direction for 16 and the anisotropy constant within a factor of two for 10, but another order can reverse its sign. r²SCAN has no unique form for spins that can tilt. On 60 random magnets with small cells, in the DFT code but with smearing, older PAW data and coarser k-meshes, the spin–orbit part in its multicollinear form, which we trust less, differed from the projected form's by a median of 21%, and had the other sign for 6. In the projected form, second variation came within 10% of self-consistent runs for 56 of the 58 of those that had both."}, "notes": ["In the calculated order, spins are opposed in all of the Co–Co pairs at 3.57 Å and in none at 3.64 Å. The real crystal's pattern can be another.", "The anisotropy is for 0 K, and includes the dipolar energy. We haven't tested the orbital moments against measurements.", "The remaining notes are on the crystal's structure and ground state.", "r²SCAN puts the magnetic metals Cr, Fe and Co too low in energy beside many of their compounds, so one that has been made can seem unstable, most of all where that element is among its competing phases.", "r²SCAN can give a metal moments that are too large, or that the real one lacks, and can choose the wrong order."], "values": {"anisotropy_constant_MJ_per_m3": 0.28, "anisotropy_energy_meV_per_magnetic_atom": 0.082, "easy_axis": "b", "hard_axis": "c", "direction_is_clear_of_the_k_point_error": true, "orbital_moments_μB": {"spins along b": {"Mo": 0.003, "Co": 0.06, "Ni": 0.012}, "spins along a": {"Mo": -0.009, "Co": 0.047, "Ni": 0.01}}}, "structure": {"cell": {"a": 5.007, "b": 8.899, "c": 4.163}, "sites": [["Mo", "4c", 0, 0.173, 0.25], ["Co", "4c", 0, 0.6679, 0.25], ["Ni", "8g", 0.2469, 0.4222, 0.25]], "relaxed_in": "r²SCAN", "starting_structure": "a calculated one from the Alexandria database"}, "ground_state": {"method": "r²SCAN", "program": "dft", "energy_above_hull_meV_per_atom": 71, "magnetic_order": "antiferromagnetic"}, "notes_on_the_results": {"notes": ["Spin–orbit coupling is added to the collinear state by second variation. In r²SCAN the spin moments within atomic spheres are Mo ±0.10, Co ±1.45, Ni ±0.16 μB.", "The easiest direction is b. Spins along a cost 0.082 meV per magnetic atom more, and along c, the hardest, 0.205. The barrier between the first two is K = 0.284 MJ/m³, to within about 0.038 from the k-points and how they are summed.", "In meV per magnetic atom, the energy along a less that along b is made of +0.067 from spin–orbit coupling in second variation with smearing, +0.022 from removing the smearing and −0.007 from the dipolar fields between the atoms (without a sample's shape). Half the change in each element's spin–orbit energy is Mo −0.047, Co +0.127, Ni −0.011. That splits what two elements cause together equally between them, and would add up to the first part if second order were exact.", "Orbital moments are means over a site's atoms, projected on orthogonalised (Löwdin) atomic orbitals, in second variation, and positive where parallel to the atom's spin.", "The dipolar part is summed over the spin density of the run without spin–orbit coupling. It leaves out each atom's field on itself, taking an atom to be all the points that lie nearest to it.", "In its projected form, r²SCAN sees the spin density only along the direction that is being tested, so a tilt of the spins away from that direction has no exchange field.", "The finest k-mesh has 1,728 points. The directions' energies are summed on it by tetrahedra, which have no smearing but converge more slowly with the k-mesh. The density, the spin and orbital moments and the elements' shares have a Gaussian smearing of 0.1 eV. The PAW data and the cutoff, of 561 eV, are the defaults of the DFT code."]}, "run_times": {"this_property": ["r²SCAN single point (16 atoms, 216 k-points, spin-polarised): 28 s on 8 vCPUs (Intel Xeon).", "NumPy and SciPy, dipolar sum over the spin density: 5 s on 8 vCPUs (Intel Xeon).", "r²SCAN single point with force-theorem magnetic anisotropy, continued from the converged state (16 atoms, 216 k-points, 1,728-point k-mesh for the non-self-consistent bands, spin-polarised): 6.3 min on 8 vCPUs (Intel Xeon).", "Together these used 55 vCPU-minutes."]}}